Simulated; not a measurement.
{"formula": "La(CN2)Cl", "space_group": "P2_1/m", "property": "point defect", "of": {"defect": "Cl vacancy"}, "method": {"name": "HSE06 supercell at one k-point, with the atoms held where r²SCAN left them after a search in PBEsol, and corrected for its size", "program": "VASP 6.6.1, with our DFT code for the band gap and the permittivities, and pydefect 0.10.1 for the correction", "known_error": "Seven anion vacancies' levels were 0.5 eV from measured ones on average."}, "notes": ["Charges from +1 to −1 were calculated, in a supercell of 60 atoms whose images lie 9.7 Å apart. There, at one mean-value k-point, away from Γ, VASP relaxed six defect structures with PBEsol, and then, with r²SCAN, the best at each charge that the defect held. A relaxation stops, often at its first step in the second functional, once it is predicted to gain under 4 meV more in the first or 8 meV in the second, and that gain is counted. One that runs out of steps may have up to 50 meV left. The size correction (after Kumagai and Oba) uses a static permittivity of 11.7 to 17.7 by axis.", "The remaining notes are on the crystal's structure and ground state.", "The gap in r²SCAN is typically 20 to 30% too narrow, by our tests."], "caution": "Some of these results are doubtful; see the notes after them.", "values": {"host_band_gap_eV": 4.66, "stable_charges": [1, 0, -1], "transition_levels": [{"charges": "+1/0", "above_valence_band_eV": 3.82, "below_conduction_band_eV": 0.84}, {"charges": "0/-1", "above_valence_band_eV": 4.34, "below_conduction_band_eV": 0.32}]}, "structure": {"cell": {"a": 5.338, "b": 4.035, "c": 7.589, "beta": 100.43}, "sites": [["La", "2e", 0.1781, 0.25, 0.236], ["C", "2e", 0.3466, 0.25, 0.8588], ["N", "2e", 0.1225, 0.25, 0.881], ["N", "2e", 0.5676, 0.25, 0.841], ["Cl", "2e", 0.7445, 0.25, 0.4567]], "relaxed_in": "r²SCAN", "starting_structure": "a measured one from the Crystallography Open Database"}, "ground_state": {"method": "r²SCAN", "program": "our DFT code", "energy_above_hull_meV_per_atom": 0, "magnetic_order": "none"}, "notes_on_the_results": {"notes": ["VASP then ran HSE06 on three of the defect's structures and on the perfect cell, with the atoms held. Those are the states that were stable in r²SCAN or might become so, and the hybrid hasn't tested any other charge. The valence-band top is the perfect cell's highest level, moved by r²SCAN's step from its k-point to the true top, and the gap of 4.7 eV is HSE06's by our DFT code.", "As the Fermi level rises through the gap, the defect's charge goes from +1 to 0, then −1. (+1/0) lies 3.82 eV above the valence-band top and 0.84 eV below the conduction-band bottom. (0/−1) lies 4.34 eV above the valence-band top and 0.32 eV below the conduction-band bottom.", "Counting from the valence-band top, the study from r²SCAN's energies, in the same gap, has (+1/0) at 3.67 eV; (0/−1) at 4.19 eV.", "At a charge of +1, its 4 nearest La (at first 3.05 to 3.18 Å away) move about 0.15 Å outwards, its 2 nearest C (at first 3.10 Å away) move about 0.1 Å inwards, its 6 nearest N (at first 3.22 to 3.48 Å away) move about 0.1 Å inwards, and its 4 nearest Cl (at first 3.36 to 3.45 Å away) move by up to 0.3 Å inwards. At a charge of 0, with one unpaired electron and 78% of the atoms' spin on four La, its 4 nearest La (at first 3.05 to 3.18 Å away) move by under 0.05 Å on average, its 2 nearest C (at first 3.10 Å away) move about 0.05 Å inwards, its 6 nearest N (at first 3.22 to 3.48 Å away) move about 0.05 Å inwards, and its 4 nearest Cl (at first 3.36 to 3.45 Å away) move about 0.1 Å inwards. At a charge of −1, its 4 nearest La (at first 3.05 to 3.18 Å away) move about 0.1 Å inwards, its 2 nearest C (at first 3.10 Å away) move about 0.05 Å inwards, its 6 nearest N (at first 3.22 to 3.48 Å away) move by under 0.05 Å on average, and its 4 nearest Cl (at first 3.36 to 3.45 Å away) move about 0.05 Å inwards.", "Much of the conduction-band bottom lies on La, whose 4f levels r²SCAN misplaces, so the defect's levels are less sure than usual.", "HSE06 often makes so wide a gap too narrow, by a few tenths of an eV or, in the widest, by over 2 eV, so levels may lie further from one edge or both than is given, and one just inside the true gap may be missed."]}, "run_times": {"this_property": ["Our DFT code, r²SCAN single point (10 atoms, 60 k-points): 7 s on 4 vCPUs (Intel Xeon 6975P-C).", "Our DFT code, HSE06 single point with band energies (10 atoms, 36 k-points, bands at 3 k-points): 48 s on 16 vCPUs (Intel Xeon).", "Our DFT code, r²SCAN single point with band energies (10 atoms, 120 k-points, bands at 4 k-points): 4 s on 4 vCPUs (AMD EPYC).", "Our DFT code, r²SCAN DFPT Γ-point phonons, permittivity and Born charges with their ground state (10 atoms, 60 k-points, further k-points of its own for the field's response): 21 s on 16 vCPUs (AMD EPYC).", "pydefect, finite-size charge corrections, 7 runs: 2 to 5 s each on 4 vCPUs, summing to 20 s.", "Its runs, timed or not, include those on the perfect crystal, and the semilocal search for the defect's structures."]}}